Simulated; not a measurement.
{"formula": "TaIr2Pd", "space_group": "P4/mmm", "property": "electric field gradients and quadrupole couplings", "method": {"name": "r²SCAN", "program": "our DFT code", "known_error": "These runs use's own PAW data, which differ from the ground state's."}, "notes": ["The gradients are for atoms at rest. Vzz is the tensor's principal value of largest size. A coupling is the size of eQVzz/h, for the isotope's tabulated quadrupole moment Q (Stone, IAEA, INDC(NDS)-0833, 2021).", "Spin–orbit coupling is left out, which can move the gradients at and beside Ta and Ir. In our tests it moved some heavy elements' by next to nothing, and Bi's in Bi₂Se₃ by over half."], "caution": "Some of these results are doubtful; see the notes after them.", "values": {"sites": {"Ta": {"Vzz_1e21_V_per_m2": -6.52, "asymmetry": 0.0, "isotope": "181Ta", "quadrupole_coupling_size_MHz": 499, "highest_NQR_line_MHz": 107}, "Ir": {"Vzz_1e21_V_per_m2": 9.46, "asymmetry": 0.05, "Vzz_axis": "along c", "isotope": "191Ir", "quadrupole_coupling_size_MHz": 187, "highest_NQR_line_MHz": 93.4}, "Pd": {"Vzz_1e21_V_per_m2": -2.14, "asymmetry": 0.0, "isotope": "105Pd", "quadrupole_coupling_size_MHz": 34.1, "highest_NQR_line_MHz": 10.2}}}, "structure": {"cell": {"a": 3.962, "c": 3.806}, "sites": [["Ta", "1a", 0, 0, 0], ["Ir", "2e", 0, 0.5, 0.5], ["Pd", "1c", 0.5, 0.5, 0]], "relaxed_in": "r²SCAN", "starting_structure": "a calculated one from the Alexandria database"}, "ground_state": {"method": "r²SCAN", "program": "our DFT code", "energy_above_hull_meV_per_atom": 105, "magnetic_order": "none"}, "notes_on_the_results": {"notes": ["By Löwdin's projections in our DFT code, Ir's d orbitals hold 7.97 electrons, and dxy + dx²−y² − (dxz + dyz)/2 − dz² is −0.05, with z along the axis of Vzz. These counts move charge from anions to cations, so they compare only between sites with like neighbours, and to about 0.03 electron. A positive imbalance makes Vzz more positive, but uneven p orbitals, which aren't counted, often outweigh it.", "The gradient at Pd is what is left of large parts that cancel. In our repeats of gradients over 0.3 × 10²¹ V/m² that passed our other checks, our DFT code's and VASP's sizes differed by over a quarter at 3 of 36 sites of Pd.", "The gradient at Ir is less sure than the known error says.", "At Ta and Pd, a coarser mesh of k-points may change the gradient by up to a quarter, or by 0.04 × 10²¹ V/m² where it is small."]}, "run_times": {"this_property": ["Our DFT code, r²SCAN single point with electric field gradients (4 atoms, 16,464 k-points): 1.9 min on 4 vCPUs (Intel Xeon).", "Our DFT code, r²SCAN single point with electric field gradients on a coarser k-mesh as a check (4 atoms, 6,656 k-points): 75 s on 4 vCPUs (Intel Xeon).", "Our DFT code, r²SCAN single point (4 atoms, 3,528 k-points): 29 s on 4 vCPUs (Intel Xeon).", "Together these used 14 vCPU-minutes."]}}